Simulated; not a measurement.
{"formula": "NaAgHfCl6", "space_group": "P-31c", "property": "refractive index and optical absorption", "method": {"name": "r²SCAN+rVV10 by independent particles, moved to HSE06's gap, without excitons, local fields, phonons or spin–orbit coupling", "program": "dft", "known_error": "In our tests on 54 crystals with direct gaps over 1.2 eV, it missed the refractive index measured below the gap by 3% on average, while Abbe numbers were about a quarter too high, and absorption near the edge was often only half the measured."}, "notes": ["The onsets rest on HSE06's gap, which is too narrow in such halides, and leave out excitons, which lower a real edge and so take back part of that error. In our tests on five, that gap lay from 1.5 eV under the measured edge of absorption to 0.3 above it.", "Coordinates of k are in the reciprocal axes of the conventional cell.", "The remaining notes are on the crystal's structure and ground state.", "r²SCAN+rVV10 puts Cu's and Ag's filled d levels too high, so such a compound's gap is typically 1 to 2 eV too narrow, and can close."], "caution": "Some of these results are doubtful; see the notes after them.", "values": {"refractive_index_at_long_wavelengths": 1.82, "electronic_permittivity": 3.3, "refractive_index_at_589_nm": 1.85, "refractive_index_at_589_nm_by_polarisation": {"across c": 1.86, "along c": 1.83}, "birefringence_at_long_wavelengths": 0.027, "birefringence_at_589_nm": 0.031, "abbe_number": 31, "onset_of_direct_absorption_at_1_per_μm_eV": 4.51, "onset_above_band_gap_eV": 0.06, "onset_of_direct_absorption_at_10_per_μm_eV": 4.55, "direct_absorption_at_589_nm_per_μm": 0, "efficiency_of_an_ideal_solar_cell_0.5_μm_thick_by_direct_absorption_percent": 0.0}, "structure": {"cell": {"a": 6.642, "c": 11.801}, "sites": [["Na", "2b", 0, 0, 0], ["Ag", "2c", "1/3", "2/3", 0.25], ["Hf", "2d", "2/3", "1/3", 0.25], ["Cl", "12i", 0.0323, 0.3658, 0.6289]], "relaxed_in": "r²SCAN+rVV10", "starting_structure": "a calculated one from the Alexandria database"}, "ground_state": {"method": "r²SCAN+rVV10", "program": "dft", "energy_above_hull_meV_per_atom": 11, "magnetic_order": "none"}, "notes_on_the_results": {"notes": ["Every transition is moved up by 1.16 eV, which makes the least direct gap 4.51 eV, as in HSE06. The band gap in HSE06 is 4.45 eV, and without phonons nothing is absorbed between the two.", "The transition across r²SCAN+rVV10's least direct gap, at a point near k = (0.44, 0.11, 0.28), is weak: its Kane energy 2|p|²/m is 0.10 eV, as a mean over polarisations (0.13 across c and 0.03 along c). That is summed over the 2 transitions within about 0.03 eV of the lowest. The first transition at that point whose mean Kane energy is 1 eV or more lies 2.00 eV higher. But absorption is strong just above that gap, so the transition across the least direct gap doesn't describe the edge.", "The polarisations' onsets lie close together: their spread, from where one reaches 1 per μm to where all do, is 0.01 eV.", "Up to 12 eV, the mean ε₂, smoothed by 0.1 eV, has peaks of 1.3 at 4.7 eV, 3.6 at 6.6 eV, 4.0 at 9.2 eV and 4.2 at 10.5 eV.", "Spin–orbit coupling, which is left out, narrows the least direct gap by 0.06 eV, and may move the onsets by as much."]}, "run_times": {"this_property": ["HSE06 single point with band energies (18 atoms, 18 k-points, bands at 3 k-points): 16 s on 16 vCPUs (AMD EPYC).", "r²SCAN+rVV10 single point with independent-particle optics (18 atoms, 48 k-points, 188 bands, k·p interpolation between the k-points): 1.9 min on 4 vCPUs (Intel Xeon).", "r²SCAN+rVV10 single point with independent-particle optics (18 atoms, 48 k-points, 1 k-point for the optics, 47 empty bands): 55 s on 4 vCPUs (Intel Xeon).", "Together these used 15 vCPU-minutes."]}}